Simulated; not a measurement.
{"material": "amorphous SiO₂/largely crystalline HfO₂ with an oxide layer of 75% Mo and 25% V", "family": "dipole layers between amorphous silica and largely crystalline hafnia", "design": {"dopant": "V", "codopant": "Mo", "share": 75}, "added_cations_1e14_per_cm2": {"Mo": 5.44, "V": 1.81}, "method": "Learned potentials made this structure. NEP89 quenched the two films, and PET-MAD relaxed them, and then, with every mass set to 25 u, melted the middle of the stack at 5000 K, held it at 3200 K for 4.5 ps, cooled it to 1400 K in 9 ps and then to 100 K, and relaxed it. r²SCAN at 500 eV (PAW, Γ point, dipole correction) then relaxed it for up to 12 steps, towards 0.12 eV/Å. Atoms tagged 0 stayed where the potentials put them, and those tagged 2 moved as one body. The undoped stacks' and crystalline oxides' values were calculated beforehand in the DFT code, with the same PAW files. A threshold shift is the vacuum step of a blank, which is the same stack with a layer of HfO₂, less this stack's.", "check_against_measurements": "This method missed its check: for six elements, differences between mean shifts were 0.32 V off, where 0.25 was allowed and predicting no change gives 0.44. That supports a large change's direction, and not its size. The other quantities are unchecked. No measured shift was compared for Mo. No measured shift was compared for V.", "limits": "There is no silicon channel, gate metal or fixed charge, and the layer was put at the interface by hand. The potentials have no explicit long-range electrostatics. PET-MAD's energies favour large dipoles more than r²SCAN's do, so it probably exaggerates differences between layers. The slab's free faces can set its gap. The melt's height is fixed by an assumed volume for each oxide, which the added thickness mostly repeats.", "note": "This is one small glass. Its step scatters from glass to glass by 0.6 to 1.2 V, depending on the layer, so only the mean of many is a prediction. A state's shares are as the DFT code divides it among the atoms, and another division would give other shares.", "zero_of_the_shifts": "The blank only adds HfO₂ to HfO₂, which should shift nothing, yet its vacuum step lies 0.26 ± 0.05 V from that of the stack with no layer, for an unknown cause. So the zero of these shifts is unsure by about that much, and those from the blank were mostly more negative than the measured ones. This layer's mean shift is negative from the blank and positive from the stack with no layer, so the calculation doesn't show which way it moves a threshold.", "threshold_shift_of_all_cells_V": {"mean": -0.216, "standard_error": 0.086, "cells": 121, "mean_from_the_stack_with_no_layer": 0.033}, "r2SCAN": {"vacuum_step_hafnia_less_silica_eV": -1.125, "slab_gap_eV": 1.62, "highest_filled_state_shares": {"O": 0.95, "Si": 0.0, "Hf": 0.05, "V": 0.0, "Mo": 0.0}, "lowest_empty_state_shares": {"O": 0.27, "Si": 0.0, "Hf": 0.03, "V": 0.69, "Mo": 0.01}, "threshold_shift_V": 0.209, "largest_force_left_eV_per_angstrom": 0.102, "dopants": {"Mo": {"effective_coordination_number": 3.7, "oxygen_bond_angstrom": 1.769, "share_of_its_oxygens_on_Si": 0.12, "share_of_its_oxygens_on_Hf": 0.46}, "V": {"effective_coordination_number": 4.04, "oxygen_bond_angstrom": 1.739, "share_of_its_oxygens_on_Si": 0.0, "share_of_its_oxygens_on_Hf": 0.89}}, "Si_O_Si_bridges": 46, "oxygens_on_one_Si": 4, "O_O_bonds": 0}, "structure_from_the_learned_potentials": {"cell_angstrom": [10.5, 10.5, 31.0], "elements": "O O O O O O O O O O Si O O Si O Si O Si Si Si O O Si O Si Si O O O O O O O O O Si Si Si Si O O O O Si Si Si Si O O O O O O Si O Si Si Si O Si Si O O O Si O O O O O O O O O Hf O O Hf O O O O Hf Hf O Hf Hf O O O O O O O Hf Hf Hf O O O Hf O O O O Hf O O O O O Hf Hf O O O O Hf O O O Hf Hf O O Hf Hf O O O Hf O Hf O O Hf Hf O Hf O Hf O O O V O O O O O O O O Mo O O O Mo O O O O Mo O Mo Mo O O Mo O O V O O O", "tags": "1111110101100110011011001100011111101000000011001010110101000101010000002122121222221111211211111221122111122212122222112121221122222111112122111111111111111111111111111111111", "positions_angstrom": [[1.966, 5.076, 12.066], [3.526, 8.93, 18.913], [9.332, 10.242, 10.903], [1.292, 0.414, 10.117], [9.983, 4.933, 11.232], [0.234, 3.603, 13.565], [4.453, 9.65, 6.914], [10.049, 1.002, 13.116], [8.537, 1.467, 6.465], [8.608, 7.017, 11.016], [3.607, 5.216, 12.002], [7.376, 3.233, 5.152], [0.946, 4.693, 7.154], [3.576, 2.213, 12.55], [5.749, 0.072, 10.713], [6.876, 3.673, 9.076], [5.668, 2.308, 6.677], [5.897, 0.16, 12.332], [1.7, 1.967, 10.334], [7.638, 4.477, 6.193], [7.572, 4.7, 10.122], [6.966, 2.124, 9.574], [7.037, 1.801, 5.938], [3.736, 7.984, 8.973], [0.629, 2.017, 13.849], [10.356, 10.287, 9.676], [4.227, 7.091, 6.566], [0.634, 2.072, 6.746], [2.06, 8.692, 7.048], [8.751, 9.027, 13.004], [4.116, 3.772, 12.567], [3.941, 5.631, 10.432], [7.421, 0.664, 12.629], [0.71, 2.701, 11.36], [0.339, 7.716, 12.18], [10.15, 5.696, 7.178], [9.228, 7.575, 12.431], [1.544, 3.213, 7.484], [5.978, 0.838, 9.325], [6.539, 0.26, 5.561], [0.088, 8.867, 8.88], [5.784, 6.479, 8.543], [7.687, 3.846, 7.691], [4.573, 2.698, 7.803], [4.713, 7.955, 12.327], [4.707, 6.884, 9.697], [0.469, 8.68, 7.298], [9.09, 5.178, 6.053], [5.417, 7.698, 10.892], [5.279, 3.87, 8.718], [5.617, 9.162, 12.95], [10.352, 9.984, 6.522], [3.166, 1.972, 10.992], [8.921, 0.056, 12.453], [9.738, 0.863, 8.653], [0.608, 4.157, 12.075], [5.798, 6.813, 6.936], [8.932, 5.616, 10.21], [4.536, 1.378, 8.759], [9.944, 0.983, 7.052], [3.575, 8.362, 7.384], [3.21, 8.63, 12.283], [6.461, 5.6, 6.107], [2.251, 1.903, 13.467], [6.073, 9.755, 6.777], [4.814, 1.23, 12.915], [9.519, 5.755, 8.671], [6.605, 8.215, 6.625], [3.15, 3.108, 7.143], [6.627, 10.364, 8.193], [1.504, 2.949, 9.071], [10.481, 7.232, 6.781], [4.7, 1.364, 24.03], [2.552, 4.942, 18.747], [1.198, 8.086, 25.42], [1.195, 9.339, 23.837], [1.737, 7.202, 19.878], [6.446, 5.501, 24.319], [6.517, 9.703, 18.157], [1.2, 6.614, 24.032], [6.446, 4.126, 25.79], [8.194, 9.341, 23.837], [9.947, 5.503, 24.32], [4.699, 2.834, 25.421], [0.461, 1.682, 15.419], [0.982, 3.733, 21.766], [8.579, 9.398, 18.316], [8.145, 7.63, 19.256], [8.197, 6.617, 24.03], [0.429, 4.843, 20.061], [1.095, 2.341, 20.109], [1.2, 4.088, 23.84], [6.791, 4.601, 18.647], [6.358, 0.09, 22.2], [0.792, 1.562, 17.298], [1.162, 9.156, 21.765], [9.916, 1.15, 20.471], [2.949, 1.686, 25.847], [2.947, 4.127, 25.798], [9.791, 3.305, 18.019], [6.577, 6.422, 19.942], [9.942, 1.688, 25.847], [2.949, 6.938, 25.848], [8.336, 2.555, 20.115], [1.259, 9.576, 14.244], [8.244, 3.984, 21.739], [4.24, 3.048, 19.761], [6.447, 9.378, 25.795], [8.198, 1.369, 24.021], [4.697, 6.616, 24.028], [2.958, 10.492, 22.131], [9.945, 0.252, 24.32], [6.663, 1.143, 20.418], [6.446, 6.935, 25.847], [9.947, 6.937, 25.846], [4.703, 9.34, 23.835], [4.694, 4.089, 23.839], [2.947, 0.252, 24.32], [1.531, 10.097, 17.138], [1.408, 10.261, 20.049], [1.196, 1.364, 24.037], [4.723, 3.965, 21.661], [4.699, 8.085, 25.419], [9.855, 2.604, 22.007], [2.948, 9.378, 25.789], [8.197, 2.836, 25.416], [2.892, 1.29, 20.436], [8.243, 10.422, 20.142], [8.197, 4.093, 23.834], [6.452, 1.684, 25.844], [8.196, 8.086, 25.421], [9.946, 4.129, 25.791], [6.45, 0.249, 24.319], [2.95, 2.777, 21.889], [10.445, 5.928, 17.869], [9.913, 6.743, 19.979], [4.822, 9.423, 21.729], [3.194, 7.907, 21.814], [1.197, 2.837, 25.424], [6.404, 5.26, 22.059], [2.948, 5.499, 24.324], [9.942, 9.379, 25.792], [10.276, 0.058, 22.121], [6.446, 7.393, 14.981], [3.016, 6.528, 20.828], [2.782, 1.608, 18.223], [7.645, 3.149, 16.383], [8.349, 5.488, 20.41], [9.975, 5.114, 22.287], [4.499, 3.769, 16.925], [4.748, 0.386, 20.241], [4.566, 8.922, 16.292], [1.97, 6.981, 14.441], [7.697, 3.198, 18.058], [9.785, 0.647, 18.289], [10.274, 7.812, 21.538], [5.817, 8.073, 20.737], [1.719, 8.703, 18.192], [8.575, 8.694, 16.403], [6.582, 1.838, 18.433], [4.521, 5.73, 20.373], [10.426, 8.448, 18.694], [8.078, 7.22, 15.366], [4.34, 6.425, 12.861], [3.385, 3.448, 18.133], [5.069, 8.681, 17.872], [1.62, 3.482, 17.15], [2.061, 7.47, 17.124], [1.716, 8.224, 13.339], [5.606, 7.012, 18.113], [8.168, 5.897, 16.408], [0.578, 4.517, 18.325], [2.631, 5.328, 22.025], [8.951, 6.655, 13.742], [6.304, 2.767, 21.621]]}, "structure_after_r2SCAN": {"cell_angstrom": [10.5, 10.5, 31.0], "elements": "O O O O O O O O O O Si O O Si O Si O Si Si Si O O Si O Si Si O O O O O O O O O Si Si Si Si O O O O Si Si Si Si O O O O O O Si O Si Si Si O Si Si O O O Si O O O O O O O O O Hf O O Hf O O O O Hf Hf O Hf Hf O O O O O O O Hf Hf Hf O O O Hf O O O O Hf O O O O O Hf Hf O O O O Hf O O O Hf Hf O O Hf Hf O O O Hf O Hf O O Hf Hf O Hf O Hf O O O V O O O O O O O O Mo O O O Mo O O O O Mo O Mo Mo O O Mo O O V O O O", "tags": "1111110101100110011011001100011111101000000011001010110101000101010000002122121222221111211211111221122111122212122222112121221122222111112122111111111111111111111111111111111", "positions_angstrom": [[1.969, 5.079, 12.057], [3.746, 8.843, 18.707], [9.31, 10.238, 10.885], [1.282, 0.414, 10.133], [9.989, 4.944, 11.22], [0.236, 3.602, 13.556], [4.453, 9.65, 6.914], [10.041, 1.0, 13.083], [8.537, 1.467, 6.465], [8.592, 7.021, 10.971], [3.609, 5.22, 11.996], [7.376, 3.233, 5.152], [0.946, 4.693, 7.154], [3.589, 2.218, 12.529], [5.755, 0.065, 10.712], [6.876, 3.673, 9.076], [5.668, 2.308, 6.677], [5.9, 0.151, 12.329], [1.7, 1.968, 10.333], [7.638, 4.477, 6.193], [7.572, 4.694, 10.124], [6.966, 2.123, 9.574], [7.037, 1.801, 5.938], [3.736, 7.984, 8.973], [0.635, 2.009, 13.8], [10.353, 10.284, 9.673], [4.227, 7.091, 6.566], [0.634, 2.072, 6.746], [2.06, 8.692, 7.048], [8.773, 9.002, 12.975], [4.123, 3.775, 12.553], [3.94, 5.638, 10.428], [7.422, 0.649, 12.637], [0.716, 2.708, 11.36], [0.374, 7.822, 11.969], [10.15, 5.696, 7.178], [9.294, 7.592, 12.333], [1.544, 3.213, 7.484], [5.978, 0.838, 9.325], [6.539, 0.26, 5.561], [0.088, 8.867, 8.88], [5.784, 6.479, 8.543], [7.687, 3.846, 7.691], [4.573, 2.698, 7.803], [4.744, 7.948, 12.311], [4.71, 6.886, 9.694], [0.469, 8.68, 7.298], [9.09, 5.178, 6.053], [5.453, 7.681, 10.882], [5.279, 3.87, 8.718], [5.638, 9.152, 12.953], [10.352, 9.984, 6.522], [3.173, 1.977, 10.975], [8.917, 0.045, 12.436], [9.738, 0.863, 8.653], [0.608, 4.168, 12.071], [5.798, 6.813, 6.936], [8.928, 5.61, 10.197], [4.536, 1.378, 8.759], [9.944, 0.983, 7.052], [3.575, 8.362, 7.384], [3.257, 8.644, 12.209], [6.461, 5.6, 6.107], [2.262, 1.905, 13.438], [6.073, 9.755, 6.777], [4.817, 1.224, 12.904], [9.519, 5.755, 8.671], [6.605, 8.215, 6.625], [3.15, 3.108, 7.143], [6.627, 10.364, 8.193], [1.504, 2.949, 9.071], [10.481, 7.232, 6.781], [4.889, 1.29, 23.878], [2.753, 4.831, 18.593], [1.387, 8.011, 25.268], [1.384, 9.265, 23.685], [1.972, 7.099, 19.658], [6.636, 5.427, 24.168], [6.683, 9.616, 17.944], [1.389, 6.54, 23.88], [6.635, 4.052, 25.638], [8.383, 9.267, 23.685], [10.137, 5.428, 24.168], [4.889, 2.76, 25.27], [0.491, 1.643, 15.364], [1.168, 3.65, 21.618], [8.746, 9.348, 18.159], [8.339, 7.58, 19.092], [8.386, 6.543, 23.878], [0.632, 4.765, 19.911], [1.271, 2.244, 19.953], [1.39, 4.014, 23.688], [6.962, 4.505, 18.545], [6.541, 0.019, 22.039], [0.979, 1.48, 17.196], [1.358, 9.106, 21.617], [10.058, 1.096, 20.331], [3.139, 1.612, 25.695], [3.136, 4.053, 25.646], [9.974, 3.239, 17.906], [6.788, 6.366, 19.77], [10.132, 1.613, 25.695], [3.139, 6.864, 25.696], [8.508, 2.511, 19.99], [1.258, 9.597, 14.106], [8.431, 3.938, 21.592], [4.497, 2.967, 19.61], [6.636, 9.304, 25.643], [8.387, 1.295, 23.869], [4.887, 6.542, 23.876], [3.146, 10.427, 21.987], [10.134, 0.177, 24.169], [6.818, 1.101, 20.274], [6.636, 6.861, 25.695], [10.137, 6.863, 25.694], [4.893, 9.266, 23.683], [4.884, 4.015, 23.687], [3.136, 0.178, 24.168], [1.731, 10.041, 16.976], [1.657, 10.137, 19.878], [1.386, 1.29, 23.885], [4.916, 3.899, 21.511], [4.888, 8.011, 25.268], [10.041, 2.531, 21.865], [3.137, 9.304, 25.637], [8.387, 2.761, 25.264], [3.084, 1.206, 20.287], [8.391, 10.379, 19.991], [8.387, 4.019, 23.682], [6.641, 1.61, 25.692], [8.386, 8.012, 25.269], [10.135, 4.055, 25.639], [6.639, 0.175, 24.167], [3.139, 2.706, 21.721], [10.692, 5.848, 17.698], [10.118, 6.679, 19.782], [5.019, 9.347, 21.573], [3.385, 7.839, 21.637], [1.387, 2.763, 25.272], [6.597, 5.188, 21.902], [3.138, 5.425, 24.172], [10.132, 9.304, 25.64], [10.462, -0.019, 21.953], [6.648, 7.239, 14.876], [3.21, 6.456, 20.661], [3.0, 1.525, 18.081], [7.838, 3.139, 16.232], [8.558, 5.45, 20.263], [10.17, 5.029, 22.136], [4.697, 3.661, 16.758], [4.929, 0.303, 20.081], [4.754, 8.79, 16.058], [1.888, 6.985, 14.296], [7.902, 3.143, 17.905], [9.97, 0.573, 18.168], [10.534, 7.714, 21.344], [6.009, 7.986, 20.603], [1.915, 8.639, 18.025], [8.753, 8.634, 16.256], [6.834, 1.744, 18.257], [4.709, 5.675, 20.213], [10.615, 8.389, 18.516], [8.287, 7.128, 15.262], [4.343, 6.431, 12.853], [3.609, 3.343, 17.99], [5.258, 8.571, 17.642], [1.816, 3.387, 17.009], [2.246, 7.408, 16.951], [1.722, 8.25, 13.201], [5.821, 6.918, 17.934], [8.422, 5.826, 16.326], [0.804, 4.433, 18.177], [2.819, 5.264, 21.862], [9.175, 6.622, 13.637], [6.485, 2.699, 21.504]]}, "run_times": ["melt and quench of 2 cells with the learned potential PET-MAD, 64 runs (175 atoms): 3,344 to 6,126 s each on 4 vCPUs (AMD EPYC, Intel Xeon).", "r²SCAN relaxation, 128 runs (175 atoms): 108 to 1,922 s each on 16 vCPUs (AMD EPYC, Intel Xeon).", "HSE06 single point, 3 runs (175 atoms): 608 to 1,364 s each on 16 vCPUs (AMD EPYC, Intel Xeon)."]}